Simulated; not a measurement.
{"material": "amorphous Y₀.₉Nb₀.₁O₀.₉₇N₀.₄₂ on GaN", "family": "amorphous insulators on GaN and silicon carbide", "design": {"channel": "GaN", "host": "Y", "guest": "Nb", "share": 0.1, "nitrogen": 0.3}, "what": "band alignment of amorphous Y₀.₉Nb₀.₁O₀.₉₇N₀.₄₂ on GaN(0001)", "method": "The line-up is the mean of 10 stacks in r²SCAN, and the insulator's edges are the median of 6 vibrating cells in dielectric-dependent PBE0. All were quenched with the learned potential PET-MAD. The channel's edges are HSE06's, with spin–orbit coupling. The code is our DFT code, but for the channel's lattice and spin–orbit shift and the permittivity, which are VASP's. The interfaces are abrupt, with no interlayer. A stack has a gap if r²SCAN gives it over 0.3 eV at its one k-point. The others are averaged in, and the barriers are unsound if they are the majority. The optical permittivity is from r²SCAN in VASP.", "check_against_measurements": {"summary": "Barriers for holes were compared with 18 photoemission values from three groups, mostly of simple oxides on GaN. A change of insulator within one group's values was 0.63 eV off, against 1.03 eV for predicting no change, but among the metal oxides alone it was hardly better than predicting no change. Barriers for electrons failed the same check (1.6 eV off, no better than no change), and oxynitrides, the interface's own dipole and the other properties are unchecked.", "properties": {"barrier for holes": {"bar": "missed, with an error in a change of 0.63 eV, where 0.5 was allowed and predicting no change gives 1.03", "least_change_taken_as_resolved": "0.65 eV"}}, "failed": {"barrier for electrons": "an error in a change of 1.63 eV, against a bar of 0.50 and 1.60 for predicting no change"}}, "known_limit": "Against 12 measured cases on GaN and SiC, ten of this method's conduction edges were within about 0.8 eV, as often high as low. MgO's was about 3 eV too low, and that of an oxide of Al and Ti 1.5 eV too high. So a change in the barrier for electrons between insulators was no better than predicting none.", "caveats": ["By our own rule, a cell is partly crystallised if its cations' strongest Bragg peak is over half a perfect crystal's. Glassy ones have 0.15 to 0.4 of it, and some lie between.", "The hybrid's gaps of these glasses can miss those of real films by about 2 eV either way. Silica's is 9.9 eV against a measured 8.9 (Afanas'ev and Stesmans, 2000), and MgO's barriers on GaN are 2.3 eV for holes and 0.1 for electrons, against a measured 1.2 and 2.8 (Supardan and colleagues, 2019)."], "percent_of_stacks_with_a_gap": 90.0, "channel_gap_ev": 3.154, "values": {"electron_barrier_ev": 1.059, "hole_barrier_ev": -0.247, "insulator_gap_ev": 3.967, "density_g_cm3": 4.791, "optical_permittivity": 4.496}, "standard_errors_of_sampling": {"electron_barrier_ev": 0.103, "hole_barrier_ev": 0.105, "insulator_gap_ev": 0.065, "density_g_cm3": 0.066, "optical_permittivity": 0.062}, "partly_crystallised_but_counted_with_the_rest": {"stacks": "4 of 10", "cells_of_the_glass": "0 of 6"}, "definitions": "The barrier for holes is the channel's valence edge less the insulator's, and that for electrons is the insulator's conduction edge less the channel's. By our own rule, the glass's valence edge passes over one filled level for every 20 anions, which in oxides usually puts it 0.2 to 0.7 eV under the highest, and with nitrogen can put it further. Its conduction edge passes over up to as many empty levels that are spread over fewer than ten atoms.", "run_times": ["r²SCAN and HSE06 on the channel's crystal in our DFT code (4 atoms): 11 s on 16 vCPUs (Intel Xeon).", "melt, quench and vibrations of the glass with PET-MAD, 6 runs (98 atoms): 1,819 to 2,368 s each on 4 vCPUs (AMD EPYC).", "r²SCAN relaxation of the glass in our DFT code, 6 runs (98 atoms): 148 to 951 s each on 16 vCPUs (Intel Xeon).", "levels of the glass in our DFT code, once with HSE06 and twice with dielectric-dependent PBE0, 6 runs (98 atoms): 269 to 568 s each on 16 vCPUs (Intel Xeon).", "melt and quench of the insulator on the channel with PET-MAD, 10 runs (276 atoms): 1,050 to 1,590 s each on 16 vCPUs (AMD EPYC).", "r²SCAN relaxation of the stack in our DFT code, 10 runs (366 atoms): 357 to 1,504 s each on 16 vCPUs (AMD EPYC, Intel Xeon)."]}